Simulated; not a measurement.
{"formula": "Mn3Ni4Ge4", "space_group": "Immm", "property": "magnetic ground state among collinear orders", "method": {"name": "r²SCAN", "program": "dft", "known_error": "On metals of V to Ni other than oxides and halides in our tests, it told rightly whether a magnet has a net moment or is an antiferromagnet in 82 of 96, made strong magnets' net moments 14% too large on average, and gave moments to 13 of 22 that have no magnetic order. Its competing phases and elements may have used any of our builds. Put on one zero, their energies agreed within 0.13 meV per atom in nine of ten, but about one magnetic run in fifty ended in another state."}, "notes": ["The moments are spins alone, and a site's is that within a sphere whose radius is about 0.4 of its atom's shortest bond.", "A label such as Mn1 counts that element's sites, in the structure's order.", "Moments that are too large can reverse the polarisation's sign, as they do in iron.", "In our tests r²SCAN made most magnetic metals' net moments too large, a few by over half. A weak moment can be several times too large, and even a large one may not be real."], "caution": "Some of these results are doubtful; see the notes after them.", "structure": {"cell": {"a": 3.738, "b": 6.606, "c": 12.231}, "sites": [["Mn", "2a", 0, 0, 0], ["Mn", "4j", 0.5, 0, 0.3771], ["Ni", "8l", 0, 0.3009, 0.3215], ["Ge", "4h", 0, 0.1971, 0.5], ["Ge", "4i", 0, 0, 0.2181]], "relaxed_in": "r²SCAN", "starting_structure": "a calculated one from the Alexandria database"}, "values": {"magnetic_order": "ferromagnetic", "kind_of_order_is_decided_in_this_method": true, "net_moment_μB_per_formula_unit": 11.5, "magnetisation_T": 0.89, "site_moments_μB": {"Mn1": 4.0, "Mn2": 3.79, "Ni": 0.11, "Ge1": -0.08, "Ge2": -0.04}, "spin_polarisation_at_fermi_level_percent": -22, "list_of_orders": [{"order": "parallel spins", "energy_meV_per_magnetic_atom": 0}, {"order": "spins opposed in none of the Mn2–Mn2 pairs at 3.01 Å, all of the Mn1–Mn2 pairs at 3.63 Å, none of the Mn1–Mn1 pairs at 3.74 Å and none of the Mn2–Mn2 pairs at 4.91 Å", "energy_meV_per_magnetic_atom": 11.3}, {"order": "spins opposed in none of the Mn2–Mn2 pairs at 3.01 Å, none of the Mn1–Mn2 pairs at 3.63 Å, half of the Mn1–Mn1 pairs at 3.74 Å and 1/4 of the Mn2–Mn2 pairs at 4.91 Å", "energy_meV_per_magnetic_atom": 15.1}, {"order": "spins opposed in all of the Mn2–Mn2 pairs at 3.01 Å, half of the Mn1–Mn2 pairs at 3.63 Å, all of the Mn1–Mn1 pairs at 3.74 Å and half of the Mn2–Mn2 pairs at 4.91 Å", "energy_meV_per_magnetic_atom": 58}]}, "ground_state": {"method": "r²SCAN", "program": "dft", "energy_above_hull_meV_per_atom": 65}, "notes_on_the_results": {"notes": ["By their coarse meshes of k-points, the list's energies can be several meV off.", "The polarisation is averaged over about 0.1 eV, and is negative since it favours the minority spin.", "This is the lowest state found from 12 collinear starts. The list's distances and energies, per Mn, are from rougher runs with fewer k-points, on the structure relaxed from parallel spins. With the two compared states relaxed and with the full k-points, the best other state lies 4.7 meV per Mn higher. The list leaves out further states, from +35 up."]}}